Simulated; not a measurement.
{"formula": "Y3Au2Zn9", "space_group": "Immm", "property": "relaxed structure and formation energy", "method": {"name": "r²SCAN", "program": "dft", "known_error": "On alloys and other crystals with few anions or none in our tests, it missed measured formation enthalpies by 0.05 eV per atom and volumes by 1.5% on average. Its competing phases and elements may have used any of our builds. Put on one zero, their energies agreed within 0.13 meV per atom in nine of ten, but about one magnetic run in fifty ended in another state."}, "notes": ["A learned potential took the relaxation's first steps, and DFT finished it. No distortion of lower symmetry was looked for, except any that an order of spins or orbitals brings, so the crystal may be unstable against one.", "The values with spin–orbit coupling rest on a further run, with no atom moved. All the others leave it out.", "The hull is built from a list of measured and predicted phases of these elements, in the same method. Most of those were relaxed by a learned potential and then loosely by DFT, which in a few left the potential's cell as it was.", "In our tests the cohesive energies of 22 transition metals missed by 0.4 eV per atom on average, and a compound carries its elements' errors in proportion.", "The states at the Fermi level are averaged over about 0.1 eV.", "A label such as Y1 counts that element's sites, in the structure's order.", "The formation energy is relative to hcp Y (ferromagnetic in r²SCAN, unlike the real metal; the moments lower that metal by about 40 meV per Y atom), fcc Au and hcp Zn.", "Our list of phases has no other structure of this formula, so none was compared."], "values": {"formation_energy_eV_per_atom": -0.468, "energy_above_hull_meV_per_atom": 28, "cohesive_energy_eV_per_atom": 2.79, "band_gap_eV": 0.0, "states_at_fermi_level_per_eV_per_atom": 0.38, "unenhanced_sommerfeld_coefficient_mJ_per_K2_per_mol_of_atoms": 0.91, "density_g_per_cm3": 8.33, "volume_Å3_per_atom": 17.78, "magnetic_order": "none", "formation_energy_with_spin_orbit_eV_per_atom": -0.476, "band_gap_with_spin_orbit_eV": 0.0, "states_at_fermi_level_with_spin_orbit_per_eV_per_atom": 0.38, "dimensions_of_bonding": 3, "is_polar": false, "nearest_neighbours_Å": {"Zn–Zn": 2.45, "Au–Zn": 2.62, "Y–Zn": 3.03}, "neighbours": {"Y1": "12 Zn (4 at 3.03 and 8 at 3.32 Å) and 4 Au at 3.43 Å", "Y2": "14 Zn at 3.03 to 3.37 Å and 2 Au at 3.13 Å", "Au": "8 Zn (2 at 2.62, 2 at 2.78 and 4 at 2.80 Å) and 4 Y (2 at 3.13 and 2 at 3.43 Å)", "Zn1": "4 Zn at 2.64 Å, 4 Au at 2.78 Å and 4 Y at 3.37 Å [cuboctahedron]", "Zn2": "4 Zn (2 at 2.53, 1 at 2.64 and 1 at 2.65 Å), 2 Au at 2.80 Å and 4 Y (3 at 3.03 and 1 at 3.28 Å)", "Zn3": "4 Zn (1 at 2.45, 2 at 2.53 and 1 at 2.65 Å), 1 Au at 2.62 Å and 5 Y (2 at 3.03, 1 at 3.21 and 2 at 3.32 Å)"}, "shortest_distances_of_other_pairs_Å": {"Au–Au": 3.51, "Y–Y": 3.93}, "lowest_mixture_of_other_formulas": [{"formula": "Y3Zn22", "space_group": "I4_1/amd", "share_of_atoms": 0.51, "formation_energy_eV_per_atom": -0.3, "structure_is_by_analogy": true}, {"formula": "YAuZn", "space_group": "Pnma", "share_of_atoms": 0.429, "formation_energy_eV_per_atom": -0.749, "structure_is_by_analogy": true}, {"formula": "YZn5", "space_group": "P6/mmm", "share_of_atoms": 0.061, "formation_energy_eV_per_atom": -0.345, "structure_is_from": "the Materials Project"}], "energy_above_that_mixture_meV_per_atom": 28}, "structure": {"cell": {"a": 4.322, "b": 8.833, "c": 13.04}, "sites": [["Y", "2a", 0, 0, 0], ["Y", "4i", 0, 0, 0.3017], ["Au", "4h", 0, 0.1988, 0.5], ["Zn", "2d", 0.5, 0, 0.5], ["Zn", "8l", 0, 0.2787, 0.1356], ["Zn", "8l", 0, 0.3611, 0.3314]], "relaxed_in": "r²SCAN", "before_relaxation": {"source": "a calculated one from the Alexandria database", "space_group": "Immm", "cell": {"a": 4.358, "b": 8.954, "c": 13.175}, "sites": [["Y", "2a", 0, 0, 0], ["Y", "4i", 0, 0, 0.3022], ["Au", "4h", 0, 0.2002, 0.5], ["Zn", "2d", 0.5, 0, 0.5], ["Zn", "8l", 0, 0.2792, 0.136], ["Zn", "8l", 0, 0.3619, 0.331]]}}, "notes_on_the_results": {"notes": ["No lower state came from starting with parallel spins."]}, "run_times": {"relaxation_and_ground_state": ["The learned potential PET-MAD, first guess at the structure, which DFT may not use (14 atoms): 12 s on 4 vCPUs (AMD EPYC).", "r²SCAN single point, 4 runs (14 atoms): from 13 s (135 k-points, light settings) to 24 s (135 k-points, spin-polarised, light settings) on 4 vCPUs (AMD EPYC), summing to 77 s.", "r²SCAN single point (14 atoms, 400 k-points): 10 s on 16 vCPUs (AMD EPYC).", "r²SCAN relaxation, 2 runs (14 atoms, 5 steps): 14 s (144 k-points) and 24 s (400 k-points) on 16 vCPUs (AMD EPYC).", "r²SCAN single point with band energies (14 atoms, 189 k-points, bands at 161 k-points): 17 s on 16 vCPUs (AMD EPYC).", "r²SCAN single point with density of states (14 atoms, 128 k-points, 1,024-point k-mesh for the density of states): 12 s on 16 vCPUs (AMD EPYC).", "r²SCAN+SOC single point with density of states (14 atoms, 128 k-points, 1,024-point k-mesh for the density of states): 78 s on 16 vCPUs (Intel Xeon).", "Together these used 47 vCPU-minutes."]}}